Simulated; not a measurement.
{"material": "amorphous Cu₆₈Ti₂₄N₈", "family": "amorphous metals", "design": {"base": "Cu", "second": "N", "second_percent": 8, "third": "Ti", "third_percent": 24, "fourth": null, "fourth_percent": 0}, "nominal_atomic_percent": {"Cu": 68.0, "N": 8.0, "Ti": 24.0}, "method": "One cell of this glass, which learned potentials quenched from the melt and DFT then relaxed. One cell's values scatter about the glass's. Where there is nitrogen, springs keep its atoms from pairing while a cell is hot, so a real melt might lose that nitrogen as gas. So fast a quench leaves more disorder than a real glass has, and the composition may really crystallise or unmix. VASP then calculated the cells in r²SCAN at one k-point, without spin. A cell counts as relaxed if no force is over 0.15 eV/Å. A learned potential proposes how the ions follow a strain, and directions in which it slides are pinned. That can leave one cell's modulus a fifth too high. The moduli are Voigt's averages, an upper bound. Neighbours are counted within the mean of their solid-angle shells (but within 0.4 Å of the sum of their covalent radii for a pair with N), and their means are over the atoms. The mean bond length averages each kind of bond's median. The formation energy is from the elements' crystals and molecules, whose runs had their own cutoff and k-meshes, with no correction.", "check_against_measurements": {"summary": "Against measurements on amorphous metals, this method's mean error, and its root-mean-square error in a change, were: density 3% high and 9% (31 cases); Young's modulus 9% low and 17% (58 cases, and 2 with no value). Over amorphous materials of all sorts, they were 1% high and 2% for 50 bond lengths, and 1% high and 13% for 53 coordination numbers. No formation energy or thermal conductivity was compared. Magnetisations were compared almost only for alloys rich in Fe, Co and Ni. The spins start parallel, so a dilute alloy can keep a moment here and really be no ferromagnet, as Co₄₅Y₅₅ did, with 0.12 T.", "properties": {"density": {"bar": "missed, with an error in a change of 9%, against a bar of 5.5% and 80% for predicting no change", "least_change_taken_as_resolved": "10%"}, "Young's modulus": {"bar": "missed, with an error in a change of 17% (20% among films), against a bar of 11% and 81% for predicting no change", "least_change_taken_as_resolved": "22%"}}}, "caution": "Some of these results are doubtful; see the notes after them.", "atoms_in_the_cell": {"Cu": 68, "N": 8, "Ti": 24}, "density_g_per_cm3": 7.372, "mean_coordination": 11.5, "mean_bond_length_angstrom": 2.599, "formation_energy_ev_per_atom": -0.185, "failures": ["It gave no elastic constants. They came out unstable, which this method's noise can cause."], "structure_from_the_learned_potential": {"cubic_cell_side_angstrom": 10.842, "positions_angstrom": {"Cu": [[5.358, 6.654, 6.854], [2.693, 0.998, 1.958], [9.45, 0.349, 0.187], [7.562, 7.098, 6.122], [9.949, 2.005, 9.387], [9.51, 0.623, 2.503], [0.694, 9.577, 10.717], [1.592, 5.352, 3.473], [6.184, 3.652, 9.375], [0.889, 0.168, 8.719], [6.929, 2.579, 5.55], [6.817, 4.739, 7.181], [2.448, 9.448, 3.908], [8.448, 5.094, 2.343], [7.381, 1.351, 1.591], [1.873, 7.415, 10.153], [1.736, 7.302, 6.87], [7.668, 0.691, 4.347], [10.64, 3.468, 7.593], [7.476, 0.481, 8.197], [0.281, 4.129, 10.132], [2.621, 4.961, 9.552], [0.897, 2.483, 2.624], [6.25, 3.015, 3.157], [9.437, 10.076, 8.91], [3.616, 10.484, 6.02], [6.014, 0.327, 6.32], [2.969, 0.436, 10.351], [5.092, 4.118, 5.202], [0.817, 1.316, 0.374], [0.403, 5.149, 1.429], [0.884, 7.503, 4.526], [5.317, 0.663, 9.546], [10.374, 4.216, 3.604], [3.667, 2.316, 5.935], [0.793, 10.404, 2.341], [2.798, 9.332, 1.118], [9.815, 1.015, 7.137], [8.139, 2.761, 7.727], [9.117, 5.385, 7.054], [3.686, 8.109, 5.847], [5.546, 2.312, 7.54], [1.401, 1.609, 6.742], [3.383, 0.915, 7.995], [3.642, 6.888, 8.481], [3.863, 2.864, 9.31], [1.585, 2.437, 9.11], [3.095, 5.532, 5.538], [2.174, 0.988, 4.426], [9.261, 3.434, 5.628], [1.486, 3.33, 4.975], [2.154, 4.05, 7.283], [9.396, 6.185, 4.681], [4.447, 4.598, 7.726], [1.214, 7.705, 1.892], [3.143, 7.118, 3.538], [7.203, 3.834, 0.797], [0.263, 8.471, 8.541], [0.509, 5.337, 5.854], [9.869, 6.978, 2.504], [8.544, 2.724, 3.396], [7.619, 1.925, 10.156], [10.104, 7.593, 6.492], [7.438, 7.172, 3.431], [2.206, 3.413, 0.645], [5.293, 6.484, 4.488], [9.592, 9.077, 1.304], [7.344, 4.883, 4.601]], "N": [[4.54, 1.765, 2.346], [3.974, 4.385, 1.631], [5.433, 9.96, 3.084], [7.87, 9.221, 4.406], [10.067, 10.5, 5.557], [8.222, 6.377, 10.153], [5.253, 6.823, 0.745], [6.568, 8.276, 9.603]], "Ti": [[3.472, 3.336, 3.217], [5.715, 5.401, 2.192], [10.513, 1.343, 4.634], [5.948, 9.027, 4.831], [7.392, 9.756, 2.499], [7.257, 10.028, 10.427], [4.997, 0.011, 1.322], [9.8, 9.192, 4.003], [4.722, 8.546, 10.438], [8.361, 9.705, 6.351], [0.949, 9.789, 6.218], [3.296, 6.099, 0.954], [9.631, 2.956, 1.06], [5.726, 9.02, 7.831], [8.324, 7.654, 8.617], [8.655, 4.618, 9.525], [4.907, 0.793, 4.012], [6.029, 6.188, 9.686], [7.305, 7.435, 0.739], [2.793, 9.273, 8.486], [4.901, 2.874, 0.75], [10.146, 6.922, 10.759], [4.971, 8.196, 2.286], [0.413, 5.927, 8.419]]}}, "structure_relaxed_by_dft": {"cubic_cell_side_angstrom": 10.793, "positions_angstrom": {"Cu": [[5.456, 6.77, 6.994], [2.711, 1.026, 1.924], [9.419, 0.382, 0.196], [7.567, 7.021, 5.996], [9.952, 2.008, 9.356], [9.471, 0.648, 2.529], [0.689, 9.563, 10.687], [1.652, 5.268, 3.344], [6.152, 3.661, 9.351], [0.877, 0.145, 8.698], [7.088, 2.603, 5.549], [6.844, 4.752, 7.127], [2.421, 9.292, 3.904], [8.422, 5.157, 2.23], [7.383, 1.335, 1.547], [1.833, 7.362, 10.207], [1.661, 7.323, 6.71], [7.517, 0.778, 4.195], [10.648, 3.403, 7.507], [7.445, 0.509, 8.131], [0.31, 4.086, 10.026], [2.653, 4.856, 9.586], [0.827, 2.317, 2.679], [6.188, 2.876, 3.161], [9.367, 9.941, 8.926], [3.538, 10.322, 5.965], [5.92, 0.377, 6.243], [3.018, 0.465, 10.276], [5.127, 3.979, 5.213], [0.852, 1.295, 0.382], [0.49, 5.371, 1.223], [0.821, 7.397, 4.448], [5.361, 0.771, 9.489], [10.383, 4.261, 3.385], [3.616, 2.277, 5.93], [0.794, 10.373, 2.395], [2.78, 9.399, 1.123], [9.802, 0.91, 7.206], [8.223, 2.799, 7.682], [9.138, 5.393, 7.125], [3.712, 7.962, 5.881], [5.611, 2.378, 7.454], [1.423, 1.521, 6.728], [3.477, 0.817, 7.924], [3.482, 6.775, 8.381], [3.879, 2.829, 9.17], [1.623, 2.38, 9.086], [3.095, 5.392, 5.504], [2.089, 0.89, 4.391], [9.298, 3.645, 5.512], [1.412, 3.269, 4.952], [2.207, 3.987, 7.279], [9.389, 6.131, 4.623], [4.485, 4.628, 7.648], [1.293, 7.736, 1.976], [3.195, 6.991, 3.602], [7.162, 3.758, 0.823], [0.282, 8.41, 8.513], [0.539, 5.29, 5.822], [9.857, 6.985, 2.448], [8.517, 2.81, 3.335], [7.619, 1.924, 10.063], [9.996, 7.57, 6.5], [7.393, 7.15, 3.41], [2.104, 3.446, 0.814], [5.304, 6.361, 4.589], [9.536, 9.09, 1.314], [7.295, 4.847, 4.473]], "N": [[4.553, 1.754, 2.357], [3.959, 4.342, 1.666], [5.407, 9.901, 3.077], [7.804, 8.973, 4.411], [9.918, 10.4, 5.571], [8.127, 6.431, 10.068], [5.23, 6.772, 0.761], [6.462, 8.286, 9.576]], "Ti": [[3.469, 3.288, 3.245], [5.709, 5.368, 2.198], [10.32, 1.35, 4.732], [5.845, 8.916, 4.83], [7.385, 9.7, 2.539], [7.205, 9.994, 10.403], [5.022, 0.023, 1.307], [9.759, 9.128, 3.979], [4.623, 8.478, 10.424], [8.185, 9.733, 6.238], [0.896, 9.784, 6.165], [3.293, 6.05, 0.998], [9.65, 3.011, 1.035], [5.615, 9.175, 7.884], [8.103, 7.692, 8.486], [8.562, 4.645, 9.567], [4.762, 0.709, 4.011], [5.97, 6.191, 9.619], [7.252, 7.413, 0.769], [2.729, 9.182, 8.479], [4.795, 2.85, 0.727], [10.0, 7.077, 10.588], [4.889, 8.161, 2.299], [0.546, 5.891, 8.386]]}}, "notes_on_the_results": {"known_limit": "A later test found that the cells of amorphous Cu₆₈Ti₂₄N₈ have partly unmixed. On average, Cu is 82% of the atoms in a cell's richer half and 54% in the other, where a random mix would give about 76% and 60%. The means over the cells may therefore depend on their size, and needn't be a uniform film's. This method's moduli of metallic glasses are probably too high for r²SCAN, because DFT's stresses are taken along the ions' moves that a learned potential proposes. "}, "run_times": ["melt and quench on the learned potential PET-MAD-S 1.6 (with VASP's single points, to correct its pressure), 6 runs (100 atoms): 11,372 to 11,533 s each on 4 vCPUs (AMD EPYC).", "r²SCAN relaxation in VASP, 6 runs (100 atoms): 2,425 to 7,703 s each on 16 vCPUs (AMD EPYC, Intel Xeon).", "r²SCAN elastic constants in VASP, with no result: 2,190 s on 16 vCPUs (Intel Xeon).", "r²SCAN elastic constants in VASP, 5 runs (100 atoms): 1,949 to 2,683 s each on 16 vCPUs (AMD EPYC, Intel Xeon)."]}